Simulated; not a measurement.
{"material": "CoSi on ZnS(110)", "family": "semiconductors under one contact", "design": {"semiconductor": "ZnS", "face": "(110)", "contact": "CoSi"}, "name": "CoSi on ZnS(110)", "semiconductor": "ZnS", "semiconductor_face": "(110)", "contact": "CoSi", "contact_structure": "FeSi type", "contact_space_group": "P2_13", "spin": "none, so any magnetic order is left out", "terminating_element": null, "segregated_element": null, "method": "Periodic cells of alternating semiconductor and contact, each with two interfaces and its own orientation of the contact, which takes the strain. The learned potential PET-MAD chose each cell's endings and arrangement. Our DFT code then relaxed all but the semiconductor's middle in r²SCAN (PAW, 480 eV). A barrier joins r²SCAN's Fermi level to the bulk's HSE06 band edges through the electrostatic potential in that middle, with spin–orbit coupling in the valence edge. It and the interface energy are means of the cell's two interfaces. The interface energy is against the bulk semiconductor and the strained contact, whose strain energy is the learned potential's, at the chemical potentials given, which are in the middle of any range that is left free, and against the pure element for any added atoms. That with no reservoir has each cell at the potentials that favour it least, of those that the two crystals allow. A relaxation has settled once its forces are under 0.12 eV/Å and the next step promises under 0.03 eV, or once they are under 0.35 eV/Å and two steps have gained under 0.03 eV.", "check_against_measurements": {"summary": "The calculated electron barriers were compared with 84 published values, for cleanly laid metals and a few silicides on 16 semiconductors, and their difference between two semiconductors under one contact was 0.42 eV off (root mean square), or 0.38 eV without two partly finished cases. Diamond, SiC, GaN and ZnO were then set aside, as their barriers had been 0.6 to 1.2 eV off in separate checks of changing the contact, and on the other eleven it was 0.30 eV off, against 0.58 eV for predicting none, with barriers that were 0.16 eV too low on average, and nearly 0.4 eV on ZnS, ZnTe and CdTe. The difference between two contacts on one III–V crystal was worse than predicting none, and so was that between two nitrides or other such compounds on Si or Ge. On Ge, counting a later comparison, six of the seven contacts that were calculated under 0.35 eV measure 0.49 to 0.60. The ordered alloys, InAs, GaSb, AlSb, AlP, BP, BAs, BeTe, CdSe, the polar faces of CdS, compound contacts on any of these but Si and Ge, hole barriers, interface energies and the effect of changing the face are unchecked.", "properties": {"electron barrier": {"bar": "missed, with an error in a change of 0.42 eV, against a bar of 0.40 and 1.50 for predicting no change, once two partly finished cases are counted", "least_change_taken_as_resolved": "0.45 eV"}}, "failed": {"a barrier's change between two contacts on one III–V crystal": "an error in a change of 0.22 eV, against a bar of 0.40 and 0.17 for predicting no change", "a barrier's change between two nitrides or other such compounds on Si or Ge": "an error in a change of 0.36 eV, against a bar of 0.40 and 0.26 for predicting no change"}}, "notes": ["every interface is clean and at 0 K; the search lets the outer 3 to 4 Å of each crystal mix, which for a reactive metal can take up most or all of the contact, as that may be only 11 Å thick", "the search is short and can miss the lowest arrangement, and the barriers have no image lowering or band bending", "the k-mesh is shifted to leave out the zone's centre, so states at a band's very edge aren't sampled; a negative barrier means that the Fermi level lies in the band, and its size is rough", "VASP supplied the band edges' small steps from the k-mesh to the true extrema, and the spin–orbit shift"], "caution": "Some of these results are doubtful; see the notes after them.", "electron_barrier_eV": 1.41, "hole_barrier_eV": 1.95, "hse06_band_gap_eV": 3.36, "interface_energy_J_per_m2": 2.12, "interface_energy_with_no_reservoir_J_per_m2": 2.46, "values_are": "means over the cells", "cells_without_a_result": 0, "barrier_standard_error_eV": 0.24, "barrier_standard_error_is": "from these cells' scatter", "chemical_potentials_against_the_elements_eV": {"Zn": -0.98, "S": -0.98, "Co": -0.49, "Si": -0.49}, "cells": [{"contact_face": "(110)", "contact_strains_percent": [0.4, 0.4], "area_angstrom2": 82.1, "formula": "Co48S54Si48Zn51", "electron_barrier_eV": 1.17, "hole_barrier_eV": 2.19, "interface_energy_J_per_m2": 2.12, "rough_electron_barriers_at_the_semiconductors_upper_and_lower_faces_from_the_field_in_its_middle_eV": [1.36, 0.98], "k_mesh": [4, 4, 1], "largest_force_eV_per_angstrom": 0.093, "relaxation_settled": true, "thickest_mixed_layer_angstrom": 0.0, "contact_atoms": 96, "contact_atoms_over_3.6_angstrom_from_the_semiconductors": 63, "structure_from_the_learned_potential": {"lattice_angstrom": [[7.62, 0.0, 0.0], [0.0, 10.776, 0.0], [3.306, 3.131, 38.267]], "species": ["Si", "Si", "Si", "Si", "Si", "Si", "Co", "Co", "Co", "Si", "Si", "Si", "Co", "Co", "Co", "Co", "Co", "Co", "Si", "Co", "Co", "Co", "Si", "Si", "Si", "Si", "Si", "S", "S", "S", "Zn", "Zn", "S", "Zn", "S", "S", "Zn", "S", "Zn", "S", "S", "S", "Zn", "Zn", "Zn", "Zn", "Zn", "Zn", "Zn", "S", "S", "S", "S", "S", "S", "S", "S", "Zn", "Zn", "Zn", "Zn", "S", "S", "S", "S", "Zn", "Zn", "Zn", "Zn", "S", "S", "S", "S", "Zn", "Zn", "Zn", "Zn", "S", "S", "S", "S", "Zn", "Zn", "Zn", "Zn", "S", "S", "S", "S", "Zn", "Zn", "Zn", "Zn", "S", "S", "S", "S", "Zn", "Zn", "Zn", "Zn", "S", "S", "S", "S", "Zn", "Zn", "Zn", "Zn", "S", "S", "S", "S", "Zn", "Zn", "Zn", "Zn", "Zn", "Zn", "S", "Zn", "S", "S", "Zn", "S", "S", "Zn", "S", "S", "Zn", "Zn", "S", "Si", "Si", "Si", "Co", "Si", "Si", "Co", "Si", "Co", "Co", "Co", "Co", "Co", "Co", "Co", "Si", "Si", "Si", "Co", "Co", "Co", "Si", "Si", "Si", "Si", "Si", "Si", "Co", "Co", "Co", "Si", "Si", "Si", "Co", "Co", "Co", "Co", "Co", "Co", "Si", "Si", "Si", "Co", "Co", "Co", "Si", "Si", "Si", "Si", "Si", "Si", "Co", "Co", "Co", "Si", "Si", "Si", "Co", "Co", "Co", "Co", "Co", "Co", "Si", "Si", "Si", "Co", "Co", "Co"], "cartesian_positions_angstrom": [[1.062, 3.03, -16.661], [3.598, 10.217, -16.555], [6.185, 6.633, -16.521], [3.626, 2.162, -16.199], [6.137, 9.361, -16.166], [1.047, 5.8, -16.15], [0.302, 8.007, -15.671], [5.395, 0.798, -15.656], [2.875, 4.404, -15.606], [3.594, 6.578, -15.526], [6.145, 2.999, -15.498], [1.061, 10.154, -15.46], [0.266, 1.441, -15.055], [2.768, 8.619, -14.955], [5.372, 5.047, -14.85], [0.384, 4.109, -14.879], [5.376, 7.739, -14.792], [2.87, 0.536, -14.757], [1.937, 2.696, -14.225], [4.278, 2.722, -14.091], [6.728, 9.972, -14.054], [1.768, 6.291, -13.988], [4.454, 9.741, -13.903], [0.94, 8.339, -13.604], [6.192, 1.332, -13.588], [3.553, 4.904, -13.418], [7.569, 5.33, -13.145], [5.653, 6.448, -13.027], [2.949, 1.453, -12.727], [7.55, 9.435, -11.94], [2.49, 7.275, -11.892], [5.552, 2.667, -11.663], [3.878, 9.25, -11.566], [5.812, 8.078, -11.248], [7.488, 4.098, -11.284], [3.762, 4.179, -11.215], [1.838, 2.864, -11.151], [5.673, 1.334, -9.691], [3.811, 10.683, -9.687], [1.916, 6.808, -9.599], [1.895, 1.29, -9.482], [5.77, 6.768, -9.383], [7.591, 10.818, -9.63], [0.05, 5.45, -9.387], [3.815, 5.517, -9.327], [5.713, 2.632, -7.693], [1.91, 8.133, -7.661], [1.909, 2.657, -7.566], [5.717, 8.152, -7.534], [3.81, 9.472, -7.668], [-0.001, 9.479, -7.709], [7.624, 3.998, -7.594], [3.817, 4.008, -7.584], [5.717, 6.736, -5.701], [5.719, 1.347, -5.745], [1.901, 6.759, -5.76], [1.907, 1.322, -5.688], [-0.003, -0.006, -5.724], [0.006, 5.388, -5.7], [3.819, -0.005, -5.715], [3.804, 5.395, -5.692], [0.0, 9.429, -3.81], [0.0, 4.041, -3.81], [3.81, 9.429, -3.81], [3.81, 4.041, -3.81], [1.905, 2.694, -3.81], [1.905, 8.082, -3.81], [5.715, 2.694, -3.81], [5.715, 8.082, -3.81], [1.905, 1.347, -1.905], [1.905, 6.735, -1.905], [5.715, 1.347, -1.905], [5.715, 6.735, -1.905], [3.81, 5.388, -1.905], [3.81, 0.0, -1.905], [7.62, 5.388, -1.905], [7.62, 0.0, -1.905], [3.81, 4.041, 0.0], [3.81, 9.429, 0.0], [0.0, 4.041, 0.0], [0.0, 9.429, 0.0], [5.715, 8.082, 0.0], [5.715, 2.694, 0.0], [1.905, 8.082, 0.0], [1.905, 2.694, 0.0], [5.715, 6.735, 1.905], [5.715, 1.347, 1.905], [1.905, 6.735, 1.905], [1.905, 1.347, 1.905], [0.0, 0.0, 1.905], [0.0, 5.388, 1.905], [3.81, 0.0, 1.905], [3.81, 5.388, 1.905], [0.0, 9.429, 3.81], [0.0, 4.041, 3.81], [3.81, 9.429, 3.81], [3.81, 4.041, 3.81], [1.905, 2.694, 3.81], [1.905, 8.082, 3.81], [5.715, 2.694, 3.81], [5.715, 8.082, 3.81], [1.92, 1.362, 5.748], [1.91, 6.727, 5.712], [5.703, 1.331, 5.692], [5.71, 6.759, 5.755], [3.815, 5.388, 5.712], [3.8, -0.022, 5.751], [-0.004, 5.401, 5.689], [0.012, 0.022, 5.688], [0.036, 9.413, 7.555], [0.002, 4.006, 7.557], [3.814, 4.06, 7.651], [3.768, 9.436, 7.711], [5.693, 2.696, 7.571], [5.706, 8.149, 7.658], [1.926, 2.682, 7.681], [1.915, 8.026, 7.647], [0.068, 5.55, 9.276], [0.087, 10.769, 9.395], [5.639, 1.125, 9.332], [3.801, 5.584, 9.402], [5.749, 6.81, 9.577], [1.898, 6.85, 9.618], [3.678, 10.638, 9.736], [1.918, 1.398, 9.682], [7.422, 4.056, 11.029], [6.126, 2.125, 11.235], [7.486, 9.462, 11.348], [3.447, 4.462, 11.483], [1.682, 2.737, 11.66], [6.368, 7.335, 11.793], [3.324, 9.393, 11.913], [1.792, 7.052, 12.826], [6.777, 10.808, 12.912], [4.483, 3.348, 12.948], [1.275, 9.362, 13.129], [7.055, 4.325, 13.244], [4.387, 7.88, 13.35], [3.551, 5.79, 13.376], [1.871, 0.803, 13.441], [6.173, 2.112, 13.542], [6.139, 6.353, 14.009], [3.59, 9.981, 14.076], [1.064, 2.762, 14.123], [1.07, 5.507, 14.308], [6.15, 9.096, 14.311], [3.619, 1.909, 14.376], [0.221, 7.652, 14.788], [2.762, 4.074, 14.841], [5.301, 0.449, 14.904], [2.512, 7.656, 14.931], [0.034, 0.45, 14.961], [5.074, 4.07, 14.962], [1.824, 9.783, 15.48], [4.376, 6.189, 15.477], [6.948, 2.607, 15.574], [6.934, 5.312, 15.871], [4.394, 8.882, 15.879], [1.862, 1.71, 15.931], [6.158, 7.51, 16.473], [1.075, 3.931, 16.504], [3.626, 0.313, 16.493], [6.918, 9.662, 16.467], [1.833, 6.084, 16.469], [4.376, 2.491, 16.498], [1.079, 8.169, 17.112], [3.618, 4.58, 17.129], [6.164, 0.969, 17.154], [3.614, 7.275, 17.352], [6.147, 3.686, 17.383], [1.078, 10.852, 17.375], [2.789, 9.441, 18.015], [5.332, 5.862, 17.994], [0.25, 2.259, 18.029], [5.079, 9.44, 18.027], [-0.007, 5.862, 18.023], [2.535, 2.26, 18.044], [1.842, 4.4, 18.602], [4.385, 0.796, 18.609], [6.926, 7.991, 18.597], [1.83, 7.096, 18.98], [4.375, 3.489, 18.987], [6.923, 10.669, 19.002], [3.614, 5.724, 19.524], [6.158, 2.127, 19.566], [1.085, 9.312, 19.575], [4.379, 7.882, 19.576], [6.922, 4.285, 19.575], [1.833, 0.688, 19.593], [6.166, 6.376, 20.209], [1.072, 2.784, 20.217], [3.622, 9.966, 20.21], [1.076, 5.478, 20.448], [3.61, 1.876, 20.447], [6.158, 9.058, 20.466], [0.255, 7.669, 21.154], [2.79, 4.058, 21.093], [5.328, 0.479, 21.118], [2.51, 7.666, 21.098], [5.084, 4.036, 21.092], [-0.017, 0.476, 21.115]]}, "structure_relaxed_in_r2scan": {"lattice_angstrom": [[7.62, 0.0, 0.0], [0.0, 10.776, 0.0], [3.303, 3.128, 38.275]], "species": ["Si", "Si", "Si", "Si", "Si", "Si", "Co", "Co", "Co", "Si", "Si", "Si", "Co", "Co", "Co", "Co", "Co", "Co", "Si", "Co", "Co", "Co", "Si", "Si", "Si", "Si", "Si", "S", "S", "S", "Zn", "Zn", "S", "Zn", "S", "S", "Zn", "S", "Zn", "S", "S", "S", "Zn", "Zn", "Zn", "Zn", "Zn", "Zn", "Zn", "S", "S", "S", "S", "S", "S", "S", "S", "Zn", "Zn", "Zn", "Zn", "S", "S", "S", "S", "Zn", "Zn", "Zn", "Zn", "S", "S", "S", "S", "Zn", "Zn", "Zn", "Zn", "S", "S", "S", "S", "Zn", "Zn", "Zn", "Zn", "S", "S", "S", "S", "Zn", "Zn", "Zn", "Zn", "S", "S", "S", "S", "Zn", "Zn", "Zn", "Zn", "S", "S", "S", "S", "Zn", "Zn", "Zn", "Zn", "S", "S", "S", "S", "Zn", "Zn", "Zn", "Zn", "Zn", "Zn", "S", "Zn", "S", "S", "Zn", "S", "S", "Zn", "S", "S", "Zn", "Zn", "S", "Si", "Si", "Si", "Co", "Si", "Si", "Co", "Si", "Co", "Co", "Co", "Co", "Co", "Co", "Co", "Si", "Si", "Si", "Co", "Co", "Co", "Si", "Si", "Si", "Si", "Si", "Si", "Co", "Co", "Co", "Si", "Si", "Si", "Co", "Co", "Co", "Co", "Co", "Co", "Si", "Si", "Si", "Co", "Co", "Co", "Si", "Si", "Si", "Si", "Si", "Si", "Co", "Co", "Co", "Si", "Si", "Si", "Co", "Co", "Co", "Co", "Co", "Co", "Si", "Si", "Si", "Co", "Co", "Co"], "cartesian_positions_angstrom": [[1.057, 3.041, -16.671], [3.597, 10.229, -16.568], [6.176, 6.624, -16.535], [3.622, 2.167, -16.192], [6.139, 9.366, -16.175], [1.042, 5.797, -16.136], [0.29, 8.001, -15.641], [5.383, 0.782, -15.64], [2.858, 4.403, -15.596], [3.57, 6.585, -15.546], [6.136, 2.998, -15.514], [1.04, 10.156, -15.521], [0.266, 1.441, -15.063], [2.764, 8.627, -14.963], [5.317, 5.049, -14.882], [0.382, 4.101, -14.854], [5.378, 7.726, -14.788], [2.828, 0.537, -14.762], [1.93, 2.678, -14.224], [4.278, 2.758, -14.078], [6.719, 9.968, -14.048], [1.775, 6.324, -13.961], [4.451, 9.764, -13.968], [0.954, 8.38, -13.603], [6.21, 1.34, -13.592], [3.536, 4.908, -13.421], [7.602, 5.33, -13.12], [5.674, 6.419, -13.036], [2.943, 1.42, -12.73], [7.563, 9.453, -11.909], [2.492, 7.288, -11.882], [5.544, 2.63, -11.667], [3.876, 9.246, -11.529], [5.815, 8.064, -11.276], [7.497, 4.088, -11.259], [3.775, 4.163, -11.219], [1.84, 2.844, -11.179], [5.678, 1.32, -9.662], [3.807, 10.676, -9.674], [1.926, 6.8, -9.585], [1.896, 1.293, -9.474], [5.775, 6.763, -9.383], [7.6, 10.797, -9.665], [0.058, 5.451, -9.381], [3.826, 5.506, -9.342], [5.718, 2.636, -7.694], [1.918, 8.134, -7.663], [1.912, 2.659, -7.572], [5.724, 8.151, -7.542], [3.818, 9.466, -7.646], [0.006, 9.475, -7.705], [7.628, 3.999, -7.583], [3.821, 4.007, -7.579], [5.719, 6.737, -5.699], [5.724, 1.345, -5.737], [1.903, 6.757, -5.754], [1.91, 1.324, -5.684], [0.001, -0.009, -5.735], [0.007, 5.39, -5.703], [3.823, 0.0, -5.716], [3.806, 5.396, -5.699], [0.0, 9.429, -3.81], [0.0, 4.041, -3.81], [3.81, 9.429, -3.81], [3.81, 4.041, -3.81], [1.905, 2.694, -3.81], [1.905, 8.082, -3.81], [5.715, 2.694, -3.81], [5.715, 8.082, -3.81], [1.905, 1.347, -1.905], [1.905, 6.735, -1.905], [5.715, 1.347, -1.905], [5.715, 6.735, -1.905], [3.81, 5.388, -1.905], [3.81, 0.0, -1.905], [7.62, 5.388, -1.905], [7.62, 0.0, -1.905], [3.81, 4.041, 0.0], [3.81, 9.429, 0.0], [0.0, 4.041, 0.0], [0.0, 9.429, 0.0], [5.715, 8.082, 0.0], [5.715, 2.694, 0.0], [1.905, 8.082, 0.0], [1.905, 2.694, 0.0], [5.715, 6.735, 1.905], [5.715, 1.347, 1.905], [1.905, 6.735, 1.905], [1.905, 1.347, 1.905], [0.0, 0.0, 1.905], [0.0, 5.388, 1.905], [3.81, 0.0, 1.905], [3.81, 5.388, 1.905], [0.0, 9.429, 3.81], [0.0, 4.041, 3.81], [3.81, 9.429, 3.81], [3.81, 4.041, 3.81], [1.905, 2.694, 3.81], [1.905, 8.082, 3.81], [5.715, 2.694, 3.81], [5.715, 8.082, 3.81], [1.922, 1.361, 5.741], [1.911, 6.72, 5.693], [5.705, 1.334, 5.686], [5.71, 6.758, 5.745], [3.818, 5.387, 5.716], [3.802, -0.022, 5.755], [-0.006, 5.402, 5.693], [0.013, 0.029, 5.687], [0.043, 9.411, 7.539], [0.004, 4.005, 7.554], [3.819, 4.056, 7.644], [3.774, 9.436, 7.699], [5.698, 2.698, 7.578], [5.713, 8.153, 7.657], [1.929, 2.686, 7.682], [1.924, 8.026, 7.626], [0.073, 5.545, 9.29], [0.085, 10.765, 9.385], [5.636, 1.123, 9.318], [3.808, 5.584, 9.405], [5.754, 6.813, 9.566], [1.908, 6.85, 9.578], [3.669, 10.641, 9.746], [1.908, 1.398, 9.669], [7.434, 4.044, 11.038], [6.142, 2.1, 11.236], [7.485, 9.454, 11.321], [3.47, 4.455, 11.489], [1.692, 2.742, 11.696], [6.369, 7.331, 11.813], [3.33, 9.426, 11.916], [1.754, 7.029, 12.867], [6.784, 10.76, 12.924], [4.493, 3.299, 12.941], [1.317, 9.411, 13.09], [7.061, 4.329, 13.262], [4.388, 7.877, 13.384], [3.56, 5.786, 13.388], [1.885, 0.805, 13.462], [6.201, 2.086, 13.534], [6.154, 6.349, 14.005], [3.613, 9.976, 14.069], [1.066, 2.76, 14.113], [1.057, 5.503, 14.326], [6.134, 9.09, 14.323], [3.618, 1.91, 14.381], [0.226, 7.661, 14.818], [2.75, 4.086, 14.879], [5.313, 0.456, 14.936], [2.529, 7.65, 14.935], [0.052, 0.434, 14.949], [5.075, 4.075, 14.935], [1.838, 9.778, 15.494], [4.386, 6.191, 15.496], [6.945, 2.598, 15.577], [6.931, 5.31, 15.886], [4.386, 8.872, 15.897], [1.854, 1.716, 15.94], [6.155, 7.502, 16.464], [1.064, 3.915, 16.508], [3.617, 0.31, 16.487], [6.918, 9.663, 16.485], [1.832, 6.083, 16.484], [4.376, 2.495, 16.508], [1.072, 8.182, 17.111], [3.612, 4.585, 17.118], [6.161, 0.974, 17.146], [3.611, 7.276, 17.377], [6.138, 3.689, 17.388], [1.069, 10.857, 17.387], [2.783, 9.44, 18.029], [5.325, 5.856, 18.011], [0.246, 2.258, 18.039], [5.086, 9.441, 18.025], [-0.004, 5.869, 18.023], [2.545, 2.257, 18.05], [1.835, 4.4, 18.608], [4.379, 0.795, 18.617], [6.921, 7.991, 18.606], [1.828, 7.095, 18.991], [4.371, 3.488, 18.992], [6.918, 10.667, 19.01], [3.599, 5.703, 19.532], [6.15, 2.115, 19.575], [1.073, 9.304, 19.591], [4.373, 7.878, 19.578], [6.917, 4.288, 19.574], [1.837, 0.688, 19.595], [6.156, 6.384, 20.212], [1.063, 2.788, 20.217], [3.611, 9.965, 20.215], [1.062, 5.481, 20.478], [3.606, 1.886, 20.472], [6.14, 9.063, 20.485], [0.243, 7.661, 21.15], [2.779, 4.059, 21.097], [5.315, 0.469, 21.117], [2.524, 7.66, 21.118], [5.09, 4.047, 21.106], [-0.017, 0.477, 21.139]]}}, {"contact_face": "(110)", "contact_strains_percent": [0.4, 0.4], "area_angstrom2": 82.1, "formula": "Co48S57Si48Zn53", "electron_barrier_eV": 1.65, "hole_barrier_eV": 1.71, "interface_energy_J_per_m2": 2.12, "rough_electron_barriers_at_the_semiconductors_upper_and_lower_faces_from_the_field_in_its_middle_eV": [1.8, 1.5], "k_mesh": [4, 4, 1], "largest_force_eV_per_angstrom": 0.09, "relaxation_settled": true, "thickest_mixed_layer_angstrom": 0.0, "contact_atoms": 96, "contact_atoms_over_3.6_angstrom_from_the_semiconductors": 63, "structure_from_the_learned_potential": {"lattice_angstrom": [[7.62, 0.0, 0.0], [0.0, 10.776, 0.0], [0.027, -3.475, 39.466]], "species": ["Si", "Si", "Si", "Si", "Si", "Si", "Co", "Co", "Si", "Co", "Si", "Si", "Co", "Co", "Co", "Co", "Co", "Co", "Co", "Si", "Co", "Co", "Si", "Si", "Si", "Si", "Si", "S", "S", "Zn", "S", "S", "Zn", "S", "Zn", "Zn", "S", "S", "Zn", "S", "Zn", "Zn", "S", "S", "S", "S", "S", "Zn", "Zn", "Zn", "Zn", "Zn", "Zn", "Zn", "Zn", "S", "S", "S", "S", "S", "S", "S", "S", "Zn", "Zn", "Zn", "Zn", "S", "S", "S", "S", "Zn", "Zn", "Zn", "Zn", "S", "S", "S", "S", "Zn", "Zn", "Zn", "Zn", "S", "S", "S", "S", "Zn", "Zn", "Zn", "Zn", "S", "S", "S", "S", "Zn", "Zn", "Zn", "Zn", "S", "S", "S", "S", "Zn", "Zn", "Zn", "Zn", "S", "S", "S", "S", "Zn", "Zn", "Zn", "Zn", "S", "S", "S", "S", "Zn", "Zn", "Zn", "Zn", "Zn", "S", "Zn", "Zn", "S", "Zn", "S", "S", "S", "S", "Zn", "S", "Zn", "S", "Si", "Si", "Si", "Si", "Si", "Co", "Co", "Co", "Si", "Co", "Co", "Co", "Co", "Co", "Co", "Si", "Si", "Si", "Co", "Co", "Co", "Si", "Si", "Si", "Si", "Si", "Si", "Co", "Co", "Co", "Si", "Si", "Si", "Co", "Co", "Co", "Co", "Co", "Co", "Si", "Si", "Si", "Co", "Co", "Co", "Si", "Si", "Si", "Si", "Si", "Si", "Co", "Co", "Co", "Si", "Si", "Si", "Co", "Co", "Co", "Co", "Co", "Co", "Si", "Si", "Si", "Co", "Co", "Co"], "cartesian_positions_angstrom": [[7.556, 4.053, -18.073], [2.499, 0.464, -18.016], [5.026, 7.684, -17.985], [4.999, 5.022, -17.688], [7.559, 1.321, -17.636], [2.501, 8.551, -17.612], [0.725, 9.886, -17.119], [5.783, 2.75, -17.092], [2.496, 4.135, -17.085], [3.226, 6.342, -17.059], [7.565, 7.712, -16.927], [5.019, 0.56, -16.924], [3.287, 2.082, -16.493], [5.828, 9.276, -16.461], [0.711, 5.607, -16.441], [0.714, 2.966, -16.311], [5.735, 6.606, -16.128], [3.211, 10.192, -16.131], [4.28, 4.41, -15.624], [6.498, 4.468, -15.62], [6.961, 0.768, -15.546], [1.805, 7.99, -15.498], [4.12, 8.172, -15.372], [1.657, 1.006, -15.354], [7.624, 9.392, -15.078], [4.91, 2.4, -15.035], [2.489, 5.738, -14.964], [0.696, 4.209, -14.5], [5.389, 7.149, -13.768], [3.657, 10.409, -13.678], [1.672, 7.026, -13.433], [5.644, 1.274, -13.348], [4.335, 5.084, -13.347], [1.968, 1.246, -13.113], [0.071, 10.758, -13.114], [5.706, 8.094, -11.521], [3.847, 9.458, -11.524], [7.578, 4.124, -11.462], [1.993, 8.101, -11.4], [3.847, 4.034, -11.398], [1.817, 2.841, -11.352], [5.795, 2.756, -11.307], [7.619, 9.384, -11.32], [5.722, 6.752, -9.605], [1.91, 6.727, -9.54], [1.91, 1.368, -9.525], [5.717, 1.32, -9.507], [3.797, 10.781, -9.573], [7.611, 5.353, -9.549], [3.829, 5.414, -9.507], [0.018, 10.786, -9.45], [5.711, 8.08, -7.664], [1.916, 8.07, -7.627], [5.723, 2.699, -7.608], [1.905, 2.702, -7.607], [3.809, 9.434, -7.658], [3.819, 4.048, -7.618], [7.619, 4.052, -7.605], [0.007, 9.414, -7.588], [5.713, 6.749, -5.737], [5.712, 1.342, -5.715], [1.91, 6.736, -5.716], [1.912, 1.345, -5.712], [0.003, 0.006, -5.698], [-0.003, 5.398, -5.704], [3.811, -0.011, -5.725], [3.816, 5.393, -5.706], [0.0, 9.429, -3.81], [0.0, 4.041, -3.81], [3.81, 9.429, -3.81], [3.81, 4.041, -3.81], [1.905, 2.694, -3.81], [1.905, 8.082, -3.81], [5.715, 2.694, -3.81], [5.715, 8.082, -3.81], [1.905, 1.347, -1.905], [1.905, 6.735, -1.905], [5.715, 1.347, -1.905], [5.715, 6.735, -1.905], [3.81, 5.388, -1.905], [3.81, 0.0, -1.905], [7.62, 5.388, -1.905], [7.62, 0.0, -1.905], [3.81, 4.041, 0.0], [3.81, 9.429, 0.0], [0.0, 4.041, 0.0], [0.0, 9.429, 0.0], [5.715, 8.082, 0.0], [5.715, 2.694, 0.0], [1.905, 8.082, 0.0], [1.905, 2.694, 0.0], [5.715, 6.735, 1.905], [5.715, 1.347, 1.905], [1.905, 6.735, 1.905], [1.905, 1.347, 1.905], [0.0, 0.0, 1.905], [0.0, 5.388, 1.905], [3.81, 0.0, 1.905], [3.81, 5.388, 1.905], [0.0, 9.429, 3.81], [0.0, 4.041, 3.81], [3.81, 9.429, 3.81], [3.81, 4.041, 3.81], [1.905, 2.694, 3.81], [1.905, 8.082, 3.81], [5.715, 2.694, 3.81], [5.715, 8.082, 3.81], [1.892, 1.352, 5.722], [1.91, 6.727, 5.703], [5.701, 1.359, 5.724], [5.715, 6.754, 5.759], [3.826, 5.391, 5.714], [3.806, 0.002, 5.706], [-0.011, 5.391, 5.732], [-0.022, 0.011, 5.688], [7.583, 9.429, 7.56], [3.82, 4.008, 7.607], [3.816, 9.435, 7.619], [7.586, 4.053, 7.67], [1.885, 2.736, 7.603], [1.869, 8.116, 7.578], [5.732, 2.652, 7.675], [5.695, 8.034, 7.748], [0.052, 10.853, 9.413], [1.791, 6.634, 9.373], [3.756, 5.395, 9.433], [3.966, 10.956, 9.358], [1.984, 1.397, 9.496], [7.431, 5.43, 9.549], [5.834, 1.471, 9.662], [5.553, 6.738, 9.715], [7.374, 9.157, 10.942], [3.425, 9.411, 11.188], [1.599, 7.843, 11.298], [3.134, 4.407, 11.559], [2.047, 2.304, 11.667], [7.476, 4.425, 11.84], [6.966, 2.31, 12.299], [5.179, 6.861, 12.606], [2.49, 10.59, 12.655], [7.506, 9.649, 13.021], [2.469, 6.068, 13.071], [3.379, 8.122, 13.093], [5.781, 4.712, 13.172], [0.748, 0.996, 13.27], [4.919, 2.513, 13.286], [5.877, 0.467, 13.848], [3.289, 4.022, 13.812], [0.795, 7.619, 13.838], [0.698, 4.922, 13.975], [5.833, 8.466, 14.064], [3.264, 1.296, 14.063], [4.158, 9.902, 14.554], [1.54, 2.758, 14.563], [6.67, 6.358, 14.587], [1.859, 9.89, 14.687], [4.343, 6.311, 14.718], [6.886, 2.71, 14.706], [2.544, 7.773, 15.229], [5.061, 4.194, 15.27], [7.588, 0.576, 15.315], [2.472, 5.081, 15.615], [7.581, 8.657, 15.627], [5.031, 1.465, 15.662], [0.725, 6.413, 16.223], [5.814, 10.03, 16.252], [3.249, 2.864, 16.21], [7.592, 4.281, 16.184], [5.056, 7.878, 16.222], [2.505, 0.696, 16.221], [5.809, 5.794, 16.884], [3.275, 9.381, 16.87], [0.721, 2.206, 16.888], [3.27, 6.684, 17.116], [0.74, 10.26, 17.124], [5.807, 3.1, 17.119], [4.094, 4.517, 17.763], [1.563, 8.089, 17.751], [6.637, 0.919, 17.766], [1.813, 4.511, 17.765], [6.898, 8.092, 17.774], [4.345, 0.923, 17.774], [5.045, 9.556, 18.347], [2.5, 2.389, 18.336], [7.587, 5.959, 18.344], [5.052, 6.866, 18.741], [2.513, 10.458, 18.718], [7.584, 3.279, 18.742], [3.275, 8.226, 19.298], [0.73, 1.05, 19.297], [5.805, 4.639, 19.321], [2.507, 6.074, 19.327], [7.592, 9.66, 19.313], [5.041, 2.5, 19.312], [0.734, 7.567, 19.956], [5.803, 0.406, 19.956], [3.272, 3.995, 19.977], [5.817, 8.486, 20.203], [3.26, 1.313, 20.18], [0.731, 4.884, 20.196], [6.637, 6.294, 20.86], [4.101, 9.889, 20.831], [1.55, 2.718, 20.875], [4.344, 6.318, 20.861], [1.818, 9.876, 20.814], [6.877, 2.728, 20.877]]}, "structure_relaxed_in_r2scan": {"lattice_angstrom": [[7.62, 0.0, 0.0], [0.0, 10.776, 0.0], [0.032, -3.469, 39.481]], "species": ["Si", "Si", "Si", "Si", "Si", "Si", "Co", "Co", "Si", "Co", "Si", "Si", "Co", "Co", "Co", "Co", "Co", "Co", "Co", "Si", "Co", "Co", "Si", "Si", "Si", "Si", "Si", "S", "S", "Zn", "S", "S", "Zn", "S", "Zn", "Zn", "S", "S", "Zn", "S", "Zn", "Zn", "S", "S", "S", "S", "S", "Zn", "Zn", "Zn", "Zn", "Zn", "Zn", "Zn", "Zn", "S", "S", "S", "S", "S", "S", "S", "S", "Zn", "Zn", "Zn", "Zn", "S", "S", "S", "S", "Zn", "Zn", "Zn", "Zn", "S", "S", "S", "S", "Zn", "Zn", "Zn", "Zn", "S", "S", "S", "S", "Zn", "Zn", "Zn", "Zn", "S", "S", "S", "S", "Zn", "Zn", "Zn", "Zn", "S", "S", "S", "S", "Zn", "Zn", "Zn", "Zn", "S", "S", "S", "S", "Zn", "Zn", "Zn", "Zn", "S", "S", "S", "S", "Zn", "Zn", "Zn", "Zn", "Zn", "S", "Zn", "Zn", "S", "Zn", "S", "S", "S", "S", "Zn", "S", "Zn", "S", "Si", "Si", "Si", "Si", "Si", "Co", "Co", "Co", "Si", "Co", "Co", "Co", "Co", "Co", "Co", "Si", "Si", "Si", "Co", "Co", "Co", "Si", "Si", "Si", "Si", "Si", "Si", "Co", "Co", "Co", "Si", "Si", "Si", "Co", "Co", "Co", "Co", "Co", "Co", "Si", "Si", "Si", "Co", "Co", "Co", "Si", "Si", "Si", "Si", "Si", "Si", "Co", "Co", "Co", "Si", "Si", "Si", "Co", "Co", "Co", "Co", "Co", "Co", "Si", "Si", "Si", "Co", "Co", "Co"], "cartesian_positions_angstrom": [[7.557, 4.051, -18.081], [2.51, 0.455, -18.022], [5.027, 7.676, -17.997], [4.988, 5.023, -17.689], [7.553, 1.312, -17.643], [2.498, 8.549, -17.61], [0.721, 9.906, -17.107], [5.795, 2.733, -17.063], [2.513, 4.128, -17.101], [3.226, 6.358, -17.026], [7.573, 7.703, -16.958], [5.034, 0.548, -16.958], [3.292, 2.075, -16.494], [5.836, 9.265, -16.459], [0.729, 5.602, -16.448], [0.72, 2.959, -16.313], [5.734, 6.628, -16.117], [3.231, 10.194, -16.116], [4.285, 4.43, -15.607], [6.505, 4.475, -15.642], [7.008, 0.731, -15.507], [1.799, 7.996, -15.475], [4.123, 8.161, -15.402], [1.677, 1.013, -15.354], [7.614, 9.357, -15.083], [4.883, 2.428, -15.025], [2.479, 5.747, -14.95], [0.698, 4.192, -14.514], [5.371, 7.154, -13.724], [3.626, 10.373, -13.692], [1.608, 7.022, -13.425], [5.633, 1.276, -13.368], [4.333, 5.086, -13.335], [1.975, 1.246, -13.089], [0.068, 10.763, -13.11], [5.706, 8.1, -11.523], [3.839, 9.461, -11.505], [7.578, 4.124, -11.447], [2.0, 8.088, -11.403], [3.842, 4.035, -11.381], [1.816, 2.845, -11.339], [5.793, 2.752, -11.314], [7.626, 9.385, -11.319], [5.726, 6.759, -9.594], [1.909, 6.726, -9.531], [1.909, 1.37, -9.511], [5.717, 1.322, -9.506], [3.795, 10.789, -9.572], [7.61, 5.359, -9.541], [3.835, 5.423, -9.5], [0.019, 10.793, -9.452], [5.712, 8.086, -7.662], [1.916, 8.074, -7.626], [5.722, 2.702, -7.61], [1.907, 2.708, -7.6], [3.809, 9.435, -7.656], [3.818, 4.049, -7.616], [7.621, 4.05, -7.602], [0.008, 9.417, -7.591], [5.714, 6.75, -5.736], [5.714, 1.342, -5.715], [1.91, 6.736, -5.716], [1.91, 1.343, -5.711], [0.002, 0.005, -5.701], [-0.003, 5.398, -5.706], [3.812, -0.011, -5.727], [3.817, 5.394, -5.708], [0.0, 9.429, -3.81], [0.0, 4.041, -3.81], [3.81, 9.429, -3.81], [3.81, 4.041, -3.81], [1.905, 2.694, -3.81], [1.905, 8.082, -3.81], [5.715, 2.694, -3.81], [5.715, 8.082, -3.81], [1.905, 1.347, -1.905], [1.905, 6.735, -1.905], [5.715, 1.347, -1.905], [5.715, 6.735, -1.905], [3.81, 5.388, -1.905], [3.81, 0.0, -1.905], [7.62, 5.388, -1.905], [7.62, 0.0, -1.905], [3.81, 4.041, 0.0], [3.81, 9.429, 0.0], [0.0, 4.041, 0.0], [0.0, 9.429, 0.0], [5.715, 8.082, 0.0], [5.715, 2.694, 0.0], [1.905, 8.082, 0.0], [1.905, 2.694, 0.0], [5.715, 6.735, 1.905], [5.715, 1.347, 1.905], [1.905, 6.735, 1.905], [1.905, 1.347, 1.905], [0.0, 0.0, 1.905], [0.0, 5.388, 1.905], [3.81, 0.0, 1.905], [3.81, 5.388, 1.905], [0.0, 9.429, 3.81], [0.0, 4.041, 3.81], [3.81, 9.429, 3.81], [3.81, 4.041, 3.81], [1.905, 2.694, 3.81], [1.905, 8.082, 3.81], [5.715, 2.694, 3.81], [5.715, 8.082, 3.81], [1.887, 1.351, 5.713], [1.904, 6.73, 5.699], [5.695, 1.357, 5.713], [5.714, 6.747, 5.744], [3.82, 5.398, 5.713], [3.802, 0.005, 5.704], [-0.012, 5.392, 5.728], [-0.028, 0.014, 5.687], [7.575, 9.435, 7.555], [3.811, 4.022, 7.597], [3.808, 9.414, 7.595], [7.582, 4.044, 7.648], [1.888, 2.743, 7.595], [1.856, 8.121, 7.584], [5.713, 2.656, 7.662], [5.694, 8.033, 7.731], [0.02, 10.887, 9.401], [1.783, 6.653, 9.387], [3.745, 5.39, 9.447], [3.953, 10.933, 9.328], [1.972, 1.38, 9.47], [7.43, 5.445, 9.5], [5.788, 1.474, 9.628], [5.555, 6.731, 9.694], [7.338, 9.2, 10.924], [3.426, 9.391, 11.188], [1.553, 7.844, 11.336], [3.11, 4.355, 11.536], [2.061, 2.254, 11.654], [7.47, 4.482, 11.85], [7.01, 2.395, 12.363], [5.175, 6.854, 12.634], [2.503, 10.569, 12.656], [7.501, 9.623, 13.02], [2.46, 6.061, 13.107], [3.383, 8.107, 13.105], [5.78, 4.708, 13.174], [0.749, 0.975, 13.262], [4.912, 2.511, 13.277], [5.883, 0.492, 13.834], [3.28, 4.026, 13.818], [0.801, 7.626, 13.85], [0.686, 4.915, 13.971], [5.844, 8.468, 14.067], [3.268, 1.288, 14.055], [4.17, 9.89, 14.582], [1.546, 2.749, 14.595], [6.674, 6.361, 14.621], [1.869, 9.893, 14.687], [4.351, 6.321, 14.73], [6.892, 2.715, 14.716], [2.548, 7.768, 15.25], [5.056, 4.196, 15.288], [7.598, 0.582, 15.325], [2.5, 5.09, 15.633], [7.592, 8.662, 15.642], [5.055, 1.474, 15.671], [0.74, 6.421, 16.217], [5.825, 10.045, 16.239], [3.259, 2.864, 16.199], [7.591, 4.286, 16.22], [5.062, 7.885, 16.237], [2.515, 0.697, 16.235], [5.818, 5.792, 16.881], [3.286, 9.379, 16.872], [0.736, 2.21, 16.896], [3.283, 6.683, 17.141], [0.756, 10.265, 17.139], [5.822, 3.097, 17.14], [4.103, 4.521, 17.778], [1.574, 8.098, 17.768], [6.648, 0.92, 17.78], [1.807, 4.513, 17.767], [6.898, 8.096, 17.775], [4.348, 0.922, 17.774], [5.06, 9.559, 18.352], [2.516, 2.392, 18.346], [7.596, 5.963, 18.356], [5.058, 6.872, 18.753], [2.522, 10.462, 18.73], [7.593, 3.285, 18.761], [3.292, 8.242, 19.31], [0.748, 1.065, 19.311], [5.818, 4.663, 19.335], [2.511, 6.078, 19.337], [7.599, 9.662, 19.322], [5.054, 2.503, 19.322], [0.745, 7.563, 19.958], [5.816, 0.405, 19.969], [3.287, 3.995, 19.979], [5.83, 8.482, 20.229], [3.275, 1.316, 20.205], [0.743, 4.88, 20.238], [6.641, 6.302, 20.862], [4.116, 9.895, 20.838], [1.564, 2.722, 20.877], [4.337, 6.314, 20.886], [1.824, 9.871, 20.838], [6.878, 2.726, 20.892]]}}], "notes_on_the_results": {"notes": ["in cell 2 the two interfaces together are rich in the semiconductor's anions, as the search could choose among a face's endings and add atoms; a real contact with fewer to draw on could have another barrier", "the search could add or remove atoms at the chemical potentials given, as if from a reservoir, and the interface energy includes what that gained; had the two crystals been their only source, with pure elements left over, the same cells would give 2.46 J/m², or less if those elements reacted in turn", "the calculated gap is 0.2 to 0.4 eV narrower than the measured one"]}, "run_times": ["structure search with the learned potential PET-MAD, 3 runs (149 to 206 atoms): 1,040 to 1,508 s each on 16 vCPUs (AMD EPYC).", "r²SCAN relaxation in our DFT code, 2 runs (201 to 206 atoms): 384 to 400 s each on 16 vCPUs (Intel Xeon).", "r²SCAN single point in our DFT code (201 atoms): 988 s on 60 vCPUs (Intel Xeon).", "r²SCAN single point in our DFT code (206 atoms): 310 s on 60 vCPUs (Intel Xeon)."]}